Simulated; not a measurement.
{"formula": "TlCl", "space_group": "Pm-3m", "property": "the optical frequencies, with the atoms that move in each", "method": {"name": "lattice dynamics at Γ, starting from the crystal as relaxed in BLYP", "program": "our DFT code", "run_in": "BLYP", "as_run": ["Our DFT code calculated the vibrations at Γ by perturbation theory in BLYP, for the relaxed crystal."], "by_quantity": ["highest phonon at Γ without LO–TO splitting: BLYP; negative for an imaginary frequency, so the structure is unstable in this method"], "in_general": "The harmonic frequencies at the zone centre of the primitive cell are calculated in the ground state's own method and magnetic order, for a metal or an insulator. They leave out the longitudinal shift, anharmonicity and the rest of the zone, so they can't show that a crystal is stable. Against 15 or more crystals' measurements, r²SCAN's and HSE06's highest frequency was typically 2 or 3% off, more if soft. Our DFT code gives the force constants, or VASP the forces on displaced atoms, from which our own scripts take them. The scripts impose the crystal's symmetry and the acoustic sum rule, and find the modes.", "caveats": ["An imaginary frequency means that in BLYP the crystal would distort along that vibration."]}, "notes": ["Our DFT code calculated the vibrations at Γ by perturbation theory in BLYP, for the relaxed crystal."], "caution": "Some of these results are doubtful; see the notes after them.", "values": {"lowest_optical_vibration_at_Γ_in_cm⁻¹": -38, "highest_vibration_at_Γ_without_the_longitudinal_shift_in_cm⁻¹": -38}, "structure": {"cell": {"a": 4.018}, "sites": [["Tl", "1a", 0, 0, 0], ["Cl", "1b", 0.5, 0.5, 0.5]], "relaxed_in": "BLYP", "starting_structure": "a measured one from the Crystallography Open Database"}, "notes_on_the_results": {"notes": ["Optical vibrations at Γ in cm⁻¹: 38i (×3). Its kinetic energy is 85% Cl and 15% Tl. In a polar crystal these are the transverse frequencies.", "An imaginary frequency means that in BLYP the crystal would distort along that vibration. Moving the atoms along the vibration at 38i cm⁻¹ would lower the space group to P4mm, R3m or Amm2, or further, depending on how its components are combined.", "With an imaginary vibration, no element's frequency in step with its copies is given, nor the root mean square of all."]}, "run_times": {"this_calculation": ["Our DFT code, BLYP DFPT Γ-point phonons with their ground state (2 atoms, 256 k-points): 2 s on 4 vCPUs (Intel Xeon)."]}}